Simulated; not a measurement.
{"formula": "BaMgSnAs2", "space_group": "Cmc2_1", "property": "Mössbauer parameters", "of": {"nucleus": "119Sn"}, "method": {"name": "r²SCAN+rVV10", "program": "dft", "known_error": "In our tests its isomer shifts missed 27 measured ones by 0.12 mm/s on average, and its splittings were typically a quarter off, and too large for tin(II)."}, "notes": ["The parameters are for atoms at rest. Velocities are for the γ ray of 23.87 keV. The splitting has the sign of eQVzz, for the excited level's tabulated quadrupole moment Q of −132 mb (Stone, IAEA, INDC(NDS)-0833, 2021).", "The isomer shift is against CaSnO₃ or SnO₂, from the density at the nucleus by a straight line that is fitted to the measured shifts of 27 sites. How well it ranks similar crystals hasn't been tested.", "Spin–orbit coupling is left out, which can move the gradients at and beside Sn. In our tests it moved some heavy elements' by next to nothing, and Bi's in Bi₂Se₃ by over half."], "caution": "The crystal's structure or ground state is in some doubt; see the notes after the results.", "structure": {"cell": {"a": 4.304, "b": 15.207, "c": 9.142}, "sites": [["Ba", "4a", 0, 0.18, 0], ["Mg", "4a", 0, 0.4167, 0.18], ["Sn", "4a", 0, 0.0912, 0.378], ["As", "4a", 0, 0.1809, 0.6379], ["As", "4a", 0, 0.4819, 0.4474]], "relaxed_in": "r²SCAN+rVV10", "starting_structure": "a calculated one from the Open Quantum Materials Database"}, "values": {"sites": {"Sn": {"isomer_shift_mm_per_s": 2.6, "quadrupole_splitting_mm_per_s": 1.3, "Vzz_1e21_V_per_m2": -15.5, "asymmetry": 0.26, "Vzz_axis": "at 45° to its shortest bond (to As)"}}}, "ground_state": {"method": "r²SCAN+rVV10", "program": "dft", "energy_above_hull_meV_per_atom": 59, "magnetic_order": "none"}, "notes_on_the_results": {"notes": ["By Löwdin's projections, Sn's valence shell holds 1.61 s and 2.28 p electrons, of which the p orbital along the axis of Vzz holds 0.93 electrons, and the two across it 0.68 each on average. These counts move charge from anions to cations, so they compare only between sites with like neighbours, and to about 0.03 electron. In our tests such counts followed large changes of a gradient, but not always those of about 10%. In a few test crystals an s electron was worth about +3.6 mm/s of shift, and a p electron −0.4.", "The remaining notes are on the crystal's structure and ground state.", "The crystal's relaxation moved far from the starting structure.", "At its size, the gap in r²SCAN+rVV10 is typically 20 to 40% too narrow, by our tests, and can be under half the real one."]}, "run_times": {"this_property": ["r²SCAN+rVV10 single point with electric field gradients (10 atoms, 144 k-points): 45 s on 4 vCPUs (AMD EPYC).", "r²SCAN+rVV10 single point (10 atoms, 144 k-points): 48 s on 4 vCPUs (AMD EPYC).", "Together these used 6.2 vCPU-minutes."]}}